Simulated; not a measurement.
{"formula": "Fe3Al", "space_group": "Immm", "property": "relaxed structure and formation energy", "method": {"name": "r²SCAN", "program": "dft", "known_error": "On magnetic metals in our tests, it missed measured formation enthalpies by 0.08 eV per atom and volumes by 2% on average. Its competing phases and elements may have used one too. Put on one zero, their energies agreed within 0.13 meV per atom in nine of ten, but about one magnetic run in fifty ended in another state."}, "notes": ["A learned potential took the relaxation's first steps, and DFT finished it. No distortion of lower symmetry was looked for, except any that an order of spins or orbitals brings, so the crystal may be unstable against one.", "The hull is built from a list of measured and predicted phases of these elements, in the same method. Most of those were relaxed by a learned potential and then loosely by DFT, which in a few left the potential's cell as it was.", "In our tests the cohesive energies of 22 transition metals missed by 0.4 eV per atom on average, and a compound carries its elements' errors in proportion.", "The states at the Fermi level are averaged over about 0.1 eV.", "A label such as Fe1 counts that element's sites, in the structure's order.", "The formation energy is relative to ferromagnetic bcc Fe and fcc Al.", "r²SCAN puts the magnetic metals Cr, Fe and Co too low in energy beside many of their compounds, so one that has been made can seem unstable, most of all where that element is among its competing phases. In our tests, the formation energies of CoSb, Co₂P, Zr₂Co, HfCo₂, FeGe, FeSi and Cr₃Si lay about 0.1 to 0.2 eV per atom above measured ones, but those of Pt's alloys with Cr or Fe (CrPt₃, FePt, FePt₃ and Fe₃Pt) lay about as far below.", "r²SCAN can give a metal moments that are too large, or that the real one lacks, and can choose the wrong order."], "structure": {"cell": {"a": 3.018, "b": 4.052, "c": 7.977}, "sites": [["Fe", "2a", 0, 0, 0], ["Fe", "4j", 0.5, 0, 0.2405], ["Al", "2c", 0.5, 0.5, 0]], "relaxed_in": "r²SCAN", "before_relaxation": {"source": "a calculated one from the Alexandria database", "space_group": "Immm", "cell": {"a": 3.014, "b": 4.027, "c": 7.94}, "sites": [["Fe", "2a", 0, 0, 0], ["Fe", "4j", 0.5, 0, 0.2421], ["Al", "2c", 0.5, 0.5, 0]]}}, "values": {"formation_energy_eV_per_atom": -0.169, "energy_above_hull_meV_per_atom": 19, "cohesive_energy_eV_per_atom": 4.57, "band_gap_eV": 0.0, "states_at_fermi_level_per_eV_per_atom": 0.43, "unenhanced_sommerfeld_coefficient_mJ_per_K2_per_mol_of_atoms": 1.01, "density_g_per_cm3": 6.62, "volume_Å3_per_atom": 12.19, "magnetic_order": "ferromagnetic", "kind_of_order_is_decided_in_this_method": true, "net_moment_μB_per_formula_unit": 7.43, "dimensions_of_bonding": 3, "is_polar": false, "nearest_neighbours_Å": {"Fe–Fe": 2.44, "Fe–Al": 2.53}, "neighbours": {"Fe1": "8 Fe (4 at 2.44 and 4 at 2.90 Å) and 4 Al at 2.53 Å", "Fe2": "8 Fe (2 at 2.44, 4 at 2.53 and 2 at 2.90 Å) and 4 Al (2 at 2.56 and 2 at 2.79 Å)", "Al": "12 Fe (4 at 2.53, 4 at 2.56 and 4 at 2.79 Å)"}, "shortest_distances_of_other_pairs_Å": {"Al–Al": 3.02}, "lowest_mixture_of_other_formulas": [{"formula": "Fe2Al", "space_group": "P-3m1", "share_of_atoms": 0.5, "formation_energy_eV_per_atom": -0.227, "structure_is_from": "Alexandria"}, {"formula": "Fe5Al", "space_group": "C2/m", "share_of_atoms": 0.5, "formation_energy_eV_per_atom": -0.138, "structure_is_by_analogy": true}], "energy_above_that_mixture_meV_per_atom": 14}, "measured": ["Measured on Fe3Al (Fm-3m): band gap 0 eV (metallic, no gap).", "Measured on Fe3Al (DO3, Fm-3m): density 6720 kg/m³ (nominal Fe3Al, alloy listed with about 2.5 wt% Cr and 1 wt% Nb).", "Measured on Fe3Al (Fm-3m): density 6.72 g/cm³.", "Measured on Fe3Al (Fm-3m): density 6.7 g/cm³.", "Measured on Fe3Al (Fm-3m): formation enthalpy -78 kJ/mol (assessed experimental data).", "Measured on Fe3Al (Fm-3m): saturation moment per atom 1.3 μB."], "notes_on_the_results": {"notes": ["The crystal lies 19 meV per atom above another structure of this formula, one from our own calculations in space group R-3m. That structure has a formation energy of −0.188 eV per atom and 12.2 Å³ per atom, and is listed with 8 atoms in its primitive cell. On its own mesh of k-points, that structure's gap is zero in r²SCAN.", "Another structure of this formula, one from the Materials Project in space group Fm-3m, lies 27 meV per atom above the crystal."]}, "run_times": {"relaxation_and_ground_state": ["The learned potential PET-OMat, first guess at the structure, which DFT may not use (4 atoms): 10 s on 4 vCPUs (AMD EPYC).", "r²SCAN single point, 9 runs: from 5 s (4 atoms, 960 k-points, light settings) to 35 s (8 atoms, 480 k-points, spin-polarised, light settings) on 4 vCPUs (AMD EPYC), summing to 2.6 min.", "r²SCAN single point, 9 runs (spin-polarised): from 6 s (8 atoms, 480 k-points, light settings) to 21 s (16 atoms, 450 k-points) on 16 vCPUs (AMD EPYC), summing to 95 s.", "r²SCAN relaxation, 5 runs (spin-polarised): from 9 s (4 atoms, 768 k-points, 7 steps) to 17 s (4 atoms, 4,320 k-points, 6 steps) on 16 vCPUs (AMD EPYC), summing to 69 s.", "r²SCAN single point with band energies (4 atoms, 4,320 k-points, bands at 656 k-points, spin-polarised): 21 s on 16 vCPUs (AMD EPYC).", "Together these used 60 vCPU-minutes."]}}